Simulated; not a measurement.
{"formula": "BaLaAlO4", "space_group": "P2_12_12_1", "property": "lattice thermal conductivity", "of": {"temperature_K": 300}, "method": {"name": "the phonons' Boltzmann equation with three-phonon, four-phonon and isotope scattering, and wave-like tunnelling between branches, on forces from r²SCAN", "program": "The DFT code, phono3py 4.13 and FourPhonon 1.3, with our own scripts for the force constants", "known_error": "In our test of r²SCAN near 300 K on 44 crystals that are bonded in three dimensions, it lay typically 13% above single crystals' measured values and 50% above polycrystals', and one in ten was off by a factor of 2."}, "notes": ["The crystal is taken as perfectly ordered, and any mixing of its elements on one kind of site, as in a solid solution, would usually lower the conductivity, and greatly if their masses differ widely.", "The conductivity is a mean over directions, for the perfect lattice as it is at 0 K, whether or not that survives to this temperature.", "The force constants were fitted to the forces in 70 randomly displaced supercells, with Born charges found by perturbation theory with r²SCAN.", "The strongest bonds set the cubic forces' share, which says little of a loosely held atom.", "The carriers' medians are weighted by the heat that each mode carries, and that of the free path needn't be the product of the other two. These medians follow whichever modes still carry the heat, so more scattering can raise them.", "Branches are counted from the lowest at each wavevector.", "The phonons' mesh has 175 wavevectors, and a listed mode's share of the heat is that of all its equivalent wavevectors together. The modes nearest Γ also stand for the longer waves that the mesh misses, so their shares, and those of the lowest frequencies, depend on the mesh.", "Tunnelling between branches is in the conductivity, and is left out of the shares of the heat and of the medians.", "The grains' walls are taken to scatter every phonon. The values by axis within one grain have the bulk crystal's tunnelling.", "Wavevectors q are in the reciprocal axes of the conventional cell.", "The remaining notes are on the crystal's structure and ground state.", "The gap in r²SCAN is typically 20 to 30% too narrow, by our tests."], "values": {"conductivity_W_per_m_K": 2.2, "conductivity_by_axis_W_per_m_K": {"a": 2.2, "b": 2.2, "c": 2.2}, "isotopically_pure_conductivity_W_per_m_K": 2.2, "conductivity_in_100_nm_grains_W_per_m_K": 1.7, "conductivity_by_axis_within_one_100_nm_grain_W_per_m_K": {"a": 1.7, "b": 1.8, "c": 1.7}, "frequency_below_which_heat_is_carried_in_100_nm_grains_cm-1": {"50%": 57, "90%": 250}, "percent_of_heat_by_the_lowest_three_branches_in_100_nm_grains": 67, "lattice_thermal_diffusivity_mm2_per_s": 1.0, "isochoric_heat_capacity_MJ_per_m3_K": 2.2, "heat_carriers": {"median_free_path_nm": 24, "median_speed_km_per_s": 2.5, "median_lifetime_ps": 7.7, "percent_of_heat_capacity_that_carries_half_the_heat": 0.51}, "frequency_below_which_heat_is_carried_cm-1": {"50%": 51, "90%": 193}, "percent_of_heat_by_frequency_cm-1": {"0 to 50": 48, "50 to 100": 34, "100 to 150": 6, "150 to 200": 3, "200 to 250": 2, "250 to 300": 2, "300 to 350": 1, "over 350": 4}, "percent_of_heat_by_branch": {"1": 27, "2": 26, "3": 22, "4": 2, "5": 1, "6": 0, "7 to 84": 22}, "modes_that_carry_the_most_heat": [{"branch": 3, "at": "q = (0, 0, 1/5)", "equivalent_wavevectors": 2, "frequency_cm-1": 38, "speed_km_per_s": 5.5, "lifetime_ps": 18, "percent_of_heat": 4.7}, {"branch": 3, "at": "q = (1/7, 0, 0)", "equivalent_wavevectors": 2, "frequency_cm-1": 46, "speed_km_per_s": 5.2, "lifetime_ps": 12, "percent_of_heat": 3.6}, {"branch": 3, "at": "q = (0, 1/5, 0)", "equivalent_wavevectors": 2, "frequency_cm-1": 51, "speed_km_per_s": 5.1, "lifetime_ps": 9.1, "percent_of_heat": 3.2}, {"branch": 3, "at": "q = (1/7, 0, 1/5)", "equivalent_wavevectors": 4, "frequency_cm-1": 59, "speed_km_per_s": 4.6, "lifetime_ps": 7.7, "percent_of_heat": 3.0}, {"branch": 3, "at": "q = (0, 1/5, 1/5)", "equivalent_wavevectors": 4, "frequency_cm-1": 62, "speed_km_per_s": 4.6, "lifetime_ps": 6.8, "percent_of_heat": 3.0}, {"branch": 2, "at": "q = (0, 0, 1/5)", "equivalent_wavevectors": 2, "frequency_cm-1": 22, "speed_km_per_s": 3.1, "lifetime_ps": 34, "percent_of_heat": 2.9}, {"branch": 1, "at": "q = (0, 1/5, 1/5)", "equivalent_wavevectors": 4, "frequency_cm-1": 33, "speed_km_per_s": 2.8, "lifetime_ps": 17, "percent_of_heat": 2.8}, {"branch": 1, "at": "q = (0, 0, 1/5)", "equivalent_wavevectors": 2, "frequency_cm-1": 20, "speed_km_per_s": 2.9, "lifetime_ps": 38, "percent_of_heat": 2.7}], "heat_capacity_weighted_anharmonic_linewidth_percent_of_frequency": 2.7, "cubic_forces_at_classical_thermal_displacements_percent_of_harmonic": 16, "four_phonon_percent_of_heat_carrying_phonons_scattering": 6, "tunnelling_percent_of_conductivity": 17}, "structure": {"cell": {"a": 5.831, "b": 7.279, "c": 9.86}, "sites": [["Ba", "4a", 0.0126, 0.0859, 0.419], ["La", "4a", 0.0157, 0.2472, 0.8028], ["Al", "4a", 0.0174, 0.5271, 0.4161], ["O", "4a", 0.0053, 0.4154, 0.5753], ["O", "4a", 0.1177, 0.7496, 0.4492], ["O", "4a", 0.2414, 0.4359, 0.3159], ["O", "4a", 0.2409, 0.9874, 0.1726]], "relaxed_in": "r²SCAN", "starting_structure": "a calculated one from the Materials Project"}, "ground_state": {"method": "r²SCAN", "program": "dft", "energy_above_hull_meV_per_atom": 0, "magnetic_order": "none"}, "notes_on_the_results": {"notes": ["The conductivity would be 6% higher without four-phonon scattering, and unchanged in the relaxation-time approximation.", "Our own correction for the longest sound waves, which phono3py's mesh samples poorly, gives 16% of the conductivity.", "Tunnelling isn't calculated again for the mean values without four-phonon scattering, with one isotope of each element and in grains, but is held at 0.39 W/(m K).", "By the fitted force constants, the lowest optical mode at Γ is 68 cm⁻¹, with 70% of its kinetic energy on Ba, 19% on O and 11% on La; and the lowest mode of the waves that double the cell, at q = (0, 0, 1/2), is 47 cm⁻¹, moving the atoms mostly along b, with 42% of its kinetic energy on Ba, 37% on La and 15% on O.", "A separate calculation of its harmonic spectrum, by frozen waves, found no imaginary mode at its own wavevectors."]}, "run_times": {"this_property": ["Drawing of randomly displaced supercells: 4 s on 4 vCPUs (AMD EPYC).", "r²SCAN single point, 74 runs: from 11 s (84 atoms, 3 k-points) to 63 s (140 atoms, 6 k-points) on 16 vCPUs (AMD EPYC), summing to 31 min.", "r²SCAN DFPT permittivity and Born charges with their ground state (28 atoms, 24 k-points, further k-points of its own for the field's response): 73 s on 16 vCPUs (AMD EPYC).", "phono3py and FourPhonon, phonon Boltzmann transport with three-phonon scattering and randomly sampled four-phonon processes, after a fit of force constants to given forces (28 atoms, 175 three-phonon q-points): 8.2 min on 16 vCPUs (Intel Xeon).", "Together these used 11 vCPU-hours."]}}